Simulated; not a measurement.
{"formula": "La2Pd2O7", "space_group": "Fd-3m", "property": "shifts of the vibrations at Γ with pressure", "method": {"name": "harmonic modes at Γ, from force constants by perturbation theory in r²SCAN, in cells with 2% less and more volume, with the shape and atoms relaxed", "program": "The DFT code, with our own scripts for the modes and their slopes", "known_error": "In our tests on 14 insulators without moments, half of 62 measured slopes, all under 10 cm⁻¹ per GPa, were met within 0.4, and nine in ten within 1.1."}, "notes": ["A Grüneisen parameter is −d ln ν/d ln V, and a slope is that times the frequency over the bulk modulus, both at zero pressure and 0 K.", "In our tests, two codes' Grüneisen parameters differed by up to 0.15 for lines above 170 cm⁻¹, and mostly by up to 0.4 for those from 90 to 150, and none under 90 was compared. For a line near 90 cm⁻¹ that pressure softens fast, they were −5.9 and −4.4.", "Polar modes are taken at their transverse frequencies."], "caution": "The crystal's structure or ground state is in some doubt; see the notes after the results.", "values": {"highest_mode_slope_cm-1_per_GPa": 6.3, "highest_mode_gruneisen_parameter": 1.95, "least_gruneisen_parameter_of_modes_from_50_cm-1": 0.4, "modes": [{"frequency_cm-1": 52, "symmetry": "T2u", "allowed_in": "neither Raman nor infrared", "gruneisen_parameter": 2.0, "slope_cm-1_per_GPa": 0.6, "kinetic_energy_and_motion": "La 96%"}, {"frequency_cm-1": 105, "symmetry": "Eu", "allowed_in": "neither Raman nor infrared", "gruneisen_parameter": 1.0, "slope_cm-1_per_GPa": 0.6, "kinetic_energy_and_motion": "La 84%"}, {"frequency_cm-1": 110, "symmetry": "T1u", "allowed_in": "infrared", "gruneisen_parameter": 1.2, "slope_cm-1_per_GPa": 0.8, "kinetic_energy_and_motion": "La 46%, Pd 40%"}, {"frequency_cm-1": 146, "symmetry": "T1u", "allowed_in": "infrared", "gruneisen_parameter": 0.4, "slope_cm-1_per_GPa": 0.3, "kinetic_energy_and_motion": "La 83%"}, {"frequency_cm-1": 193, "symmetry": "T2u", "allowed_in": "neither Raman nor infrared", "gruneisen_parameter": 1.05, "slope_cm-1_per_GPa": 1.1, "kinetic_energy_and_motion": "Pd 84%"}, {"frequency_cm-1": 225, "symmetry": "T1u", "allowed_in": "infrared", "gruneisen_parameter": 1.86, "slope_cm-1_per_GPa": 2.4, "kinetic_energy_and_motion": "Pd 62%, O 27%"}, {"frequency_cm-1": 229, "symmetry": "T1g", "allowed_in": "neither Raman nor infrared", "gruneisen_parameter": 1.13, "slope_cm-1_per_GPa": 1.5, "kinetic_energy_and_motion": "O 100%"}, {"frequency_cm-1": 233, "symmetry": "Eu", "allowed_in": "neither Raman nor infrared", "gruneisen_parameter": 1.48, "slope_cm-1_per_GPa": 1.9, "kinetic_energy_and_motion": "Pd 66%, O 19%, La 16%"}, {"frequency_cm-1": 238, "symmetry": "A2u", "allowed_in": "neither Raman nor infrared", "gruneisen_parameter": 2.66, "slope_cm-1_per_GPa": 3.6, "kinetic_energy_and_motion": "Pd 83%"}, {"frequency_cm-1": 298, "symmetry": "A2u", "allowed_in": "neither Raman nor infrared", "gruneisen_parameter": 1.09, "slope_cm-1_per_GPa": 1.8, "kinetic_energy_and_motion": "La 94%"}, {"frequency_cm-1": 299, "symmetry": "T2g", "allowed_in": "Raman", "gruneisen_parameter": 1.21, "slope_cm-1_per_GPa": 2.0, "kinetic_energy_and_motion": "O 100%"}, {"frequency_cm-1": 303, "symmetry": "T1u", "allowed_in": "infrared", "gruneisen_parameter": 0.78, "slope_cm-1_per_GPa": 1.3, "kinetic_energy_and_motion": "O 75%, Pd 24%"}, {"frequency_cm-1": 308, "symmetry": "T2u", "allowed_in": "neither Raman nor infrared", "gruneisen_parameter": 1.13, "slope_cm-1_per_GPa": 2.0, "kinetic_energy_and_motion": "O 90%"}, {"frequency_cm-1": 394, "symmetry": "T1u", "allowed_in": "infrared", "gruneisen_parameter": 1.77, "slope_cm-1_per_GPa": 3.9, "kinetic_energy_and_motion": "O 86%"}, {"frequency_cm-1": 395, "symmetry": "Eg", "allowed_in": "Raman", "gruneisen_parameter": 1.4, "slope_cm-1_per_GPa": 3.1, "kinetic_energy_and_motion": "O 100%"}, {"frequency_cm-1": 420, "symmetry": "T2g", "allowed_in": "Raman", "gruneisen_parameter": 1.39, "slope_cm-1_per_GPa": 3.3, "kinetic_energy_and_motion": "O 100%"}, {"frequency_cm-1": 486, "symmetry": "A1g", "allowed_in": "Raman", "gruneisen_parameter": 1.16, "slope_cm-1_per_GPa": 3.2, "kinetic_energy_and_motion": "O 100%"}, {"frequency_cm-1": 490, "symmetry": "A2u", "allowed_in": "neither Raman nor infrared", "gruneisen_parameter": 0.83, "slope_cm-1_per_GPa": 2.3, "kinetic_energy_and_motion": "O 89%"}, {"frequency_cm-1": 492, "symmetry": "T1u", "allowed_in": "infrared", "gruneisen_parameter": 1.42, "slope_cm-1_per_GPa": 3.9, "kinetic_energy_and_motion": "O 92%; stretches Pd–O"}, {"frequency_cm-1": 515, "symmetry": "Eu", "allowed_in": "neither Raman nor infrared", "gruneisen_parameter": 1.29, "slope_cm-1_per_GPa": 3.8, "kinetic_energy_and_motion": "O 78%, Pd 22%; stretches Pd–O"}, {"frequency_cm-1": 522, "symmetry": "T1u", "allowed_in": "infrared", "gruneisen_parameter": 2.05, "slope_cm-1_per_GPa": 6.0, "kinetic_energy_and_motion": "O 80%, Pd 20%; stretches Pd–O"}, {"frequency_cm-1": 533, "symmetry": "T2u", "allowed_in": "neither Raman nor infrared", "gruneisen_parameter": 2.21, "slope_cm-1_per_GPa": 6.6, "kinetic_energy_and_motion": "O 93%; stretches Pd–O"}, {"frequency_cm-1": 538, "symmetry": "T2g", "allowed_in": "Raman", "gruneisen_parameter": 1.15, "slope_cm-1_per_GPa": 3.5, "kinetic_energy_and_motion": "O 100%"}, {"frequency_cm-1": 539, "symmetry": "T1g", "allowed_in": "neither Raman nor infrared", "gruneisen_parameter": 2.12, "slope_cm-1_per_GPa": 6.4, "kinetic_energy_and_motion": "O 100%; stretches Pd–O"}, {"frequency_cm-1": 575, "symmetry": "T2g", "allowed_in": "Raman", "gruneisen_parameter": 1.95, "slope_cm-1_per_GPa": 6.3, "kinetic_energy_and_motion": "O 100%; stretches Pd–O"}], "bulk_modulus_GPa": 178}, "structure": {"origin_choice": 2, "cell": {"a": 10.509}, "sites": [["La", "16c", 0, 0, 0], ["Pd", "16d", 0.5, 0.5, 0.5], ["O", "8a", 0.125, 0.125, 0.125], ["O", "48f", 0.42, 0.125, 0.125]], "relaxed_in": "r²SCAN", "starting_structure": "a calculated one from the Alexandria database"}, "ground_state": {"method": "r²SCAN", "program": "dft", "energy_above_hull_meV_per_atom": 0, "magnetic_order": "none"}, "notes_on_the_results": {"notes": ["A separate calculation of its harmonic spectrum, by frozen waves, found no imaginary mode at its own wavevectors.", "The remaining notes are on the crystal's structure and ground state.", "In our tests on compounds of Rh, Ir, Pd, Pt or Au with oxygen or a halogen, so narrow a gap in r²SCAN was typically 45 to 65% narrower than HSE06's, which may itself be too wide."]}, "run_times": {"this_property": ["r²SCAN relaxation in a fixed cell, 3 runs (22 atoms, 5×5×5 k-mesh): from 6 s (1 step) to 11 s (3 steps) on 16 vCPUs (AMD EPYC), summing to 24 s.", "r²SCAN DFPT Γ-point phonons with their ground state, 4 runs (22 atoms): from 68 s (5×5×5 k-mesh) to 3.1 min (7×7×7 k-mesh) on 16 vCPUs (Intel Xeon), summing to 9.5 min.", "Together these used 2.6 vCPU-hours."]}}